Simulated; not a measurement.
{"formula": "Cu2BeSiS4", "space_group": "I-42m", "property": "point defect", "of": {"defect": "S vacancy"}, "method": {"name": "HSE06 supercell at one k-point, with the atoms held where r²SCAN left them after a search in PBEsol, and corrected for its size", "program": "VASP 6.6.1, with our DFT code for the band gap and the permittivities, and pydefect 0.10.1 for the correction", "known_error": "Seven anion vacancies' levels were 0.5 eV from measured ones on average."}, "notes": ["Charges from +2 to −2 were calculated, in a supercell of 48 atoms whose images lie 9.5 Å apart. There, at one mean-value k-point, away from Γ, VASP relaxed 14 defect structures with PBEsol, and then, with r²SCAN, the best at each charge that the defect held. A relaxation stops, often at its first step in the second functional, once it is predicted to gain under 4 meV more in the first or 8 meV in the second, and that gain is counted. One that runs out of steps may have up to 50 meV left. The size correction (after Kumagai and Oba) uses a static permittivity of 8.3 to 8.8 by axis.", "Only the nearest neighbours are listed, so longer bonds may be left out.", "The remaining notes are on the crystal's structure and ground state.", "r²SCAN puts Cu's and Ag's filled d levels too high, so such a compound's gap is typically 0.6 to 1.1 eV too narrow, and can close."], "caution": "Some of these results are doubtful; see the notes after them.", "values": {"host_band_gap_eV": 2.71, "stable_charges": [0, -1, -2], "transition_levels": [{"charges": "0/-1", "above_valence_band_eV": 1.81, "below_conduction_band_eV": 0.9}, {"charges": "-1/-2", "above_valence_band_eV": 2.04, "below_conduction_band_eV": 0.67}]}, "structure": {"cell": {"a": 5.005, "c": 10.596}, "sites": [["Cu", "4d", 0, 0.5, 0.25], ["Be", "2a", 0, 0, 0], ["Si", "2b", 0, 0, 0.5], ["S", "8i", 0.2493, 0.2493, 0.1158]], "relaxed_in": "r²SCAN", "starting_structure": "a calculated one, made by putting other elements into a structure from the Materials Project or the Crystallography Open Database and relaxing it with the learned potential PET-OMat"}, "ground_state": {"method": "r²SCAN", "program": "our DFT code", "energy_above_hull_meV_per_atom": 35, "magnetic_order": "none"}, "notes_on_the_results": {"notes": ["VASP then ran HSE06 on five of the defect's structures and on the perfect cell, with the atoms held. Those are the states that were stable in r²SCAN or might become so, and the hybrid hasn't tested any other charge. The valence-band top is the perfect cell's highest level, moved by r²SCAN's step from its k-point to the true top, and the gap of 2.7 eV is HSE06's by our DFT code.", "As the Fermi level rises through the gap, the defect's charge goes from 0 to −1, then −2. (0/−1) lies 1.81 eV above the valence-band top and 0.90 eV below the conduction-band bottom. (−1/−2) lies 2.04 eV above the valence-band top and 0.67 eV below the conduction-band bottom. No positive state was found to be stable in the gap (though the crossing (+2/0) lies only 0.03 eV inside the valence band).", "Counting from the valence-band top, the study from r²SCAN's energies, in the same gap, has (+2/0) at 0.07 eV; (0/−1) at 1.76 eV; (−1/−2) at 2.08 eV.", "At a charge of 0, its nearest Be (at first 2.15 Å away) moves about 0.6 Å outwards, its nearest Si (at first 2.16 Å away) moves about 0.35 Å inwards, and its 2 nearest Cu (at first 2.27 Å away) move about 0.65 Å inwards. At a charge of −1, with one unpaired electron and 68% of the atoms' spin on one Be, two Cu and one Si, one Cu atom nearby moves 1.4 Å towards the site, and then has 1 Cu at 2.27 Å, 1 S at 2.28 Å, 1 Si at 2.43 Å and 1 Be at 2.47 Å, while one other Cu atom moves 1.3 Å towards the site. At a charge of −2, one Cu atom nearby moves 1.5 Å towards the site, and then has 1 Cu at 2.23 Å, 1 S at 2.25 Å, 1 Be at 2.33 Å and 1 Si at 2.41 Å, while one other Cu atom moves 1.5 Å towards the site.", "The charge −1 is stable by only 0.11 eV, which is within this method's error, so it may not be stable at all. HSE06 often makes so wide a gap too narrow, by a few tenths of an eV or, in the widest, by over 2 eV, so levels may lie further from one edge or both than is given, and one just inside the true gap may be missed.", "The remaining notes are on the crystal's structure and ground state.", "The crystal lies 35 meV per atom above another structure of this formula, one from our own calculations in space group I-4."]}, "run_times": {"this_property": ["Our DFT code, r²SCAN single point (8 atoms, 75 k-points): 7 s on 4 vCPUs (AMD EPYC).", "Our DFT code, HSE06 single point with band energies (8 atoms, 75 k-points, bands at 4 k-points): 46 s on 16 vCPUs (AMD EPYC).", "Our DFT code, r²SCAN single point with band energies (8 atoms, 147 k-points, bands at 4 k-points): 11 s on 4 vCPUs (AMD EPYC).", "Our DFT code, r²SCAN DFPT Γ-point phonons, permittivity and Born charges with their ground state (8 atoms, 128 k-points, further k-points of its own for the field's response): 20 s on 16 vCPUs (AMD EPYC).", "pydefect, finite-size charge corrections, 18 runs: 1 to 3 s each on 4 vCPUs, summing to 37 s.", "Its runs, timed or not, include those on the perfect crystal, and the semilocal search for the defect's structures."]}}